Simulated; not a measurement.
{"title": "Dissociative adsorption, on bare α-Al₂O₃(0001): MoCl₅ dissociates at its bond to Cl", "sort": "dissociative adsorption", "process": "Steps of this sort occur in chemical vapour and atomic layer deposition. These molecules and this surface are one of many combinations that were calculated for comparison, and need not be a working process.", "equation": "MoCl₅ → MoCl₄* + Cl*", "notation": "A star marks what is bound to the surface.", "surface": "bare α-Al₂O₃(0001)", "molecules": ["MoCl₅, molybdenum pentachloride"], "series": [{"series": "on several surfaces: MoCl₅ dissociates at its bond to Cl", "what_changes": "the surface", "here": "bare α-Al₂O₃(0001)"}, {"series": "on bare α-Al₂O₃(0001): MCl₅ dissociates at its bond to Cl", "what_changes": "the central atom M", "here": "Mo"}, {"series": "on bare α-Al₂O₃(0001): a precursor of Mo dissociates at its bond to Cl", "what_changes": "the rest of the precursor", "here": "MoCl₅"}], "method": {"slab": "The slab was cut from the bulk crystal, with 4 Al–O₃–Al layers, of which the lowest is held. Its back is bare and relaxed. The cell has r²SCAN+rVV10's own lattice constants. For this record DFT relaxed all but the 35 held atoms of the slab's 140 (Al₅₆O₈₄), in a periodic cell of 12.58 by 12.58 Å at 120° (1.37 nm²) that is 25 Å high.", "dft": "Plane-wave PAW DFT in our DFT code, with a cutoff of 540 eV (around which the plane waves fade out), the Γ point alone, Gaussian smearing of 0.01 eV and a dipole correction. Each gas is one molecule in a box, at the same cutoff. Structures were converged on r²SCAN+rVV10's own forces, to 0.03 eV/Å unless a doubt says otherwise, by our optimiser, in which a learned potential only chooses the next point. Each energy is then a single point with a search for lower electronic states, magnetic ones included. The values in HSE06-D3(BJ), rev-vdW-DF2, RPBE and ωB97M-V are such single points on r²SCAN+rVV10's structures, and not those methods' own minima or saddles. RPBE has no dispersion term, so can put a state that dispersion binds, as it does a large adsorbed molecule, far too high.", "search": "Paths were searched with the potential PET-MAD (PET-MAD-S 1.6, learned from r²SCAN without spin), with D3(BJ) added. From 6 choices of reacting atoms it relaxed 200 poses with the bonds half made, tried to climb from 21 of them to saddles, and drove the bonds from 20 other starts, and found 12 paths, repeats included. The choices were of these sorts: with the molecule's Mo brought to an O atom bonded to three Al, and its Cl to an Al atom bonded to three O, across the bond between those; with the molecule's Mo brought to an O atom bonded to three Al, and its Cl to an Al atom bonded to three O. A second learned potential made 146 further searches for saddles and relaxed 200 poses of the adsorbed gas. The path that is given began as the second potential's proposal. 2 of the lowest paths were then tried in DFT. The record gives one that runs downhill from the gas if there is one, and otherwise the lowest, preferring those without side reactions. Each saddle has a negative curvature in DFT, and was followed down on both sides. A lower path, or another reaction altogether, may exist. Any barrier between the gas and the path's start wasn't searched for in DFT.", "zero_point_terms": "They are harmonic, from the vibrations of 14 atoms at and around the reacting bonds, with all the others held. Each is for r²SCAN+rVV10's own states, and needn't suit a method whose value is between others.", "warnings": "The optimiser's points go through the program's interface for dynamics, which can warn of a trajectory's energy whenever the search jumps to an unrelated structure. A real change of electronic state at a given structure shows against its single point, and is then listed as a doubt."}, "known_errors": ["This sort of step missed our check against measurements. Against 2 measured activation energies of water's and methanol's sticking on Si(001), with zero-point terms added, r²SCAN+rVV10 was off by 0.45 eV on average (123% of their mean size), and too low in each. On the same structures the error was 0.27 eV (74%) in HSE06-D3(BJ), 0.33 eV (92%) in rev-vdW-DF2, 0.15 eV (40%) in RPBE. An apparent activation energy of sticking is only a rough measure of the saddle's energy from the gas. No precursor was checked.", "In 97 random steps of this kind, searched with one potential, a second search with twice the tries found a path more than 0.1 eV lower, or one with no barrier, in 16, where barriers averaged 0.9 eV. Three slower ones hadn't ended, and neither search can find a mechanism that wasn't among its routes.", "On our structures, mostly of non-metals, VASP's single points repeated 133 of r²SCAN+rVV10's barriers to 0.008 eV on average (1% of their mean size), and 159 reaction energies to 0.012 eV (1%). A finer k-mesh moved such values by under 0.01 eV on average (under 1%), and by 0.17 eV at most.", "Energies are electronic ones, extrapolated to no smearing, with no zero-point, thermal or entropy terms and no spin–orbit coupling. They hold for this slab and coverage, and the slab's size wasn't varied for this case."], "doubts": ["Some of these results are doubtful; see the notes after them."], "reacting_bonds": {"site_and_mechanism": "with the molecule's Mo brought to an O atom bonded to three Al, and its Cl to an Al atom bonded to three O", "bonds_to_form": ["Mo141–O125", "Cl143–Al134"], "bonds_to_break": ["Mo141–Cl143"]}, "outcome": "One saddle was found on the path. After that the atoms had to be dragged into the product's bonding, and fell out of it when they were let go, so the path's end is no minimum.", "values": [{"quantity": "barrier, for a part of the step", "definition": "The energy of the saddle less that of the path's start.", "eV": {"r²SCAN+rVV10": 0.17, "HSE06-D3(BJ)": 0.3, "rev-vdW-DF2": 0.16, "RPBE": 0.25, "ωB97M-V": 0.17}, "agreement": "The slab's 4 methods with dispersion span 0.14 eV, or 82% of r²SCAN+rVV10's value.", "zero_point_term_to_add_eV": {"r²SCAN+rVV10": -0.01}}, {"quantity": "saddle's energy from the gas, for a part of the step", "definition": "The energy of the saddle less that of the reactants apart. It's negative where the saddle lies below the gas's level.", "eV": {"r²SCAN+rVV10": -2.89, "HSE06-D3(BJ)": -2.95, "rev-vdW-DF2": -2.69, "RPBE": -1.64, "ωB97M-V": -2.96}, "agreement": "The slab's 4 methods with dispersion agree on the sign, and span 0.27 eV, or 9% of r²SCAN+rVV10's value. RPBE, without dispersion, has the same sign as r²SCAN+rVV10.", "zero_point_term_to_add_eV": {"r²SCAN+rVV10": 0.0}}, {"quantity": "adsorption energy", "definition": "The energy of intermediate 1 less that of the reactants apart. It's negative where the gas binds. The value includes a change of the surface's own, in which Al104–O125 and Al111–O125 parted. Only places near the reacting sites were searched.", "eV": {"r²SCAN+rVV10": -3.12, "HSE06-D3(BJ)": -3.32, "rev-vdW-DF2": -2.9, "RPBE": -1.97, "ωB97M-V": -3.2}, "agreement": "The slab's 4 methods with dispersion agree on the sign, and span 0.42 eV, or 13% of r²SCAN+rVV10's value. RPBE, without dispersion, has the same sign as r²SCAN+rVV10.", "zero_point_term_to_add_eV": {"r²SCAN+rVV10": 0.01}}, {"quantity": "reaction energy to the lowest product found", "definition": "The same equation's energy, to the lowest product of a separate search over sites and conformers, which a learned potential proposed and DFT relaxed. No path to that product was calculated. This case's series take this value. Its route or site, before it relaxed: with the molecule's Mo brought to an O atom bonded to three Al, and its Cl to an Al atom bonded to three O, across the bond between those. In it O125 is bonded to Mo141, Al111 and Al104; Al138 is bonded to O117, O129, O124 and Cl143; Mo141 is bonded to O125, O132, O118, Cl145, Cl142, Cl144 and Cl146; Cl143 is bonded to Al138.", "eV": {"r²SCAN+rVV10": -3.68, "HSE06-D3(BJ)": -3.87, "rev-vdW-DF2": -3.34, "RPBE": -1.71}, "agreement": "The slab's 3 methods with dispersion agree on the sign, and span 0.53 eV, or 14% of r²SCAN+rVV10's value. RPBE, without dispersion, has the same sign as r²SCAN+rVV10."}], "notes": ["Where two minima follow each other on the path, the saddle between them wasn't located. They can differ in conformation or in bonding.", "In the potential, 2 of the 12 paths that were found reached the product with no saddle.", "No rate is given, since the barrier or the vibrations that were calculated don't support one.", "HSE06-D3(BJ)'s values are less sure, since the program warned of the path's start, the saddle and intermediate 1 (dispersion reference change)."], "states": {"about": "All of these are r²SCAN+rVV10's, unless a key names another method. An atom's number is its place in the cell, and a bonded neighbour is any atom within about 1.3 times the sum of the covalent radii, which at a saddle can be a mere contact. Energies count from the surface before the step, with any arriving gas far away. An imaginary wavenumber is from DFT's curvature along a direction that the optimiser's model gave, so its size is a lower limit. Atoms' moments are Hirshfeld's. A slab's gap and edges are those of the whole thin slab at its k-points, surface states and underside included, so they aren't the material's own. Where a molecule has no bound empty level, its LUMO is a state of its box. The dipole is the whole cell's, and is positive where its positive end is on top.", "in_order": [{"state": "the surface before the step", "is": "a minimum", "bonded_neighbours_Å": {"O125": "Al138 1.69, Al111 1.80, Al104 1.89", "Al134": "O113 1.69, O132 1.69, O121 1.69"}, "bader_charges_e": {"O125": -1.71, "Al134": 2.55}, "gap_eV": {"r²SCAN+rVV10": 5.37, "HSE06-D3(BJ)": 6.18}, "band_edges_from_the_vacuum_eV": {"r²SCAN+rVV10": {"highest_filled": -6.65, "lowest_empty": -1.29}, "HSE06-D3(BJ)": {"highest_filled": -7.37, "lowest_empty": -1.19}}, "dipole_e_Å": 0.01}, {"state": "the arriving gas", "is": "a molecule of MoCl₅", "lengths_Å": {"Mo141–Cl143": 2.31}, "bonded_neighbours_Å": {"Mo141": "Cl146 2.22, Cl145 2.23, Cl142 2.24, Cl144 2.31, Cl143 2.31", "Cl143": "Mo141 2.31"}, "bader_charges_e": {"Mo141": 2.08, "Cl143": -0.46}, "moments_muB": {"molecule": 1.0, "Mo141": 0.79}, "homo_lumo_gap_eV": {"r²SCAN+rVV10": 0.49, "HSE06-D3(BJ)": 1.65}}, {"state": "the path's start", "is": "a minimum", "energy_eV": -3.06, "lengths_Å": {"Mo141–O125": 1.77, "Cl143–Al134": 3.76, "Mo141–Cl143": 2.28}, "bonded_neighbours_Å": {"O125": "Mo141 1.77, Al138 1.89", "Al134": "O121 1.69, O113 1.69, O132 1.71", "Mo141": "O125 1.77, Cl146 2.28, Cl143 2.28, Cl142 2.40, Cl145 2.61, Cl144 2.64", "Cl143": "Mo141 2.28"}, "bader_charges_e": {"O125": -1.09, "Al134": 2.55, "Mo141": 2.23, "Cl143": -0.44, "sum over the atoms from the gas": -0.68}, "moments_muB": {"cell": 1.0, "Mo141": 0.85, "Cl143": 0.11}, "gap_eV": {"r²SCAN+rVV10": 1.22, "HSE06-D3(BJ)": 2.32}, "dipole_e_Å": -0.32, "other_bonds_since_the_reactants": "Al136–Cl144, Al138–Cl145 and Al139–Cl142 formed, and Al104–O125 and Al111–O125 parted"}, {"state": "the saddle", "is": "a saddle", "energy_eV": -2.89, "lengths_Å": {"Mo141–O125": 1.78, "Cl143–Al134": 2.99, "Mo141–Cl143": 2.39}, "angles_deg": {"Cl143–Mo141–O125": 94, "Mo141–Cl143–Al134": 121}, "imaginary_wavenumber_per_cm": 57, "bonded_neighbours_Å": {"O125": "Mo141 1.78, Al138 1.87", "Al134": "O121 1.70, O113 1.71, O132 1.71", "Mo141": "O125 1.78, Cl146 2.28, Cl143 2.39, Cl144 2.40, Cl142 2.41, Cl145 2.61", "Cl143": "Mo141 2.39"}, "bader_charges_e": {"O125": -1.12, "Al134": 2.55, "Mo141": 2.23, "Cl143": -0.56, "sum over the atoms from the gas": -0.66}, "moments_muB": {"cell": 1.0, "Mo141": 0.84}, "gap_eV": {"r²SCAN+rVV10": 1.37, "HSE06-D3(BJ)": 2.56}, "dipole_e_Å": -0.43, "other_bonds_since_the_reactants": "Al138–Cl145 and Al139–Cl142 formed, and Al104–O125 and Al111–O125 parted"}, {"state": "intermediate 1", "is": "a minimum", "energy_eV": -3.12, "lengths_Å": {"Mo141–O125": 1.77, "Cl143–Al134": 2.33, "Mo141–Cl143": 2.65}, "bonded_neighbours_Å": {"O125": "Mo141 1.77, Al138 1.89", "Al134": "O121 1.73, O132 1.74, O113 1.74, Cl143 2.33", "Mo141": "O125 1.77, Cl144 2.28, Cl146 2.28, Cl142 2.40, Cl145 2.62, Cl143 2.65", "Cl143": "Al134 2.33, Mo141 2.65"}, "bader_charges_e": {"O125": -1.08, "Al134": 2.56, "Mo141": 2.23, "Cl143": -0.72, "sum over the atoms from the gas": -0.69}, "moments_muB": {"cell": 1.0, "Mo141": 0.85, "Cl144": 0.11}, "gap_eV": {"r²SCAN+rVV10": 1.36, "HSE06-D3(BJ)": 2.46}, "dipole_e_Å": -0.35, "other_bonds_since_the_reactants": "Al138–Cl145 and Al139–Cl142 formed, and Al104–O125 and Al111–O125 parted"}, {"state": "the path's end", "is": "no minimum, but the point to which the atoms were dragged", "energy_eV": -3.03, "lengths_Å": {"Mo141–O125": 1.76, "Cl143–Al134": 2.25, "Mo141–Cl143": 3.03}, "other_bonds_since_the_reactants": "Al138–Cl145 and Al139–Cl142 formed, and Al104–O125 and Al111–O125 parted"}]}, "structures": {"about": "Positions in Å of the reacting groups and the atoms that hold them, with the vacuum along +z. The slab is periodic in its plane, so two bonded atoms may be printed a cell apart. The minima and saddles are r²SCAN+rVV10's.", "the path's start": "O113 15.00 2.01 12.65; O121 13.15 4.22 12.61; O125 9.36 0.86 13.74; O132 12.06 1.54 12.58; Al134 13.41 2.56 12.80; Al136 5.48 1.04 13.16; Al138 9.88 -0.93 13.43; Al139 8.96 4.12 13.02; Mo141 9.11 1.40 15.41; Cl142 8.76 3.76 15.32; Cl143 11.31 1.85 15.84; Cl144 6.49 1.14 15.28; Cl145 9.68 -1.15 15.63; Cl146 8.65 1.10 17.62", "the saddle": "O113 14.96 2.01 12.65; O121 13.15 4.20 12.62; O125 9.55 0.90 13.68; O132 12.07 1.53 12.51; Al134 13.36 2.55 12.97; Al136 5.44 1.04 13.02; Al138 9.93 -0.91 13.42; Al139 8.98 4.13 13.03; Mo141 9.46 1.50 15.36; Cl142 9.05 3.87 15.31; Cl143 11.79 2.04 15.46; Cl144 7.07 1.22 15.47; Cl145 9.94 -1.06 15.62; Cl146 9.49 1.31 17.64"}, "notes_on_the_results": {"doubts": ["Another proposed path, which might be lower, came to nothing in DFT. A fragment took another site first."]}, "run_times": ["search for the step's paths with the learned potential PET-MAD and D3(BJ) (146 atoms): 6,798 s on 16 vCPUs (AMD EPYC).", "first guesses at the step's saddles with the learned potential PET-MAD and D3(BJ) (146 atoms): 769 s on 16 vCPUs (AMD EPYC).", "searches for saddles and their ends with a learned potential, and not DFT, 3 runs (146 atoms): 19 to 483 s each on one shared H100.", "turning groups about their bonds, with no energies: 2 s on 4 vCPUs (Intel Xeon).", "relaxations with a learned potential, and not DFT, 2 runs (146 atoms): 45 to 59 s each on one shared H100.", "checks of the proposed structures with the learned potential PET-MAD and D3(BJ), 2 runs (146 atoms): 29 to 2,845 s each on 8 vCPUs (AMD EPYC).", "r²SCAN+rVV10 relaxation in our DFT code, with the learned potential PET-MAD choosing the steps, 7 runs (140 to 146 atoms): 44 to 414 s each on 16 vCPUs (AMD EPYC).", "r²SCAN+rVV10 single point in our DFT code, with a search for lower electronic states, 11 runs (140 to 146 atoms): 43 to 216 s each on 16 vCPUs (AMD EPYC).", "r²SCAN+rVV10 relaxation of a molecule in our DFT code, with the learned potential PET-MAD choosing the steps (6 atoms): 64 s on 8 vCPUs (AMD EPYC).", "r²SCAN+rVV10 single point of a molecule in our DFT code, with a search for lower electronic states (6 atoms): 55 s on 8 vCPUs (AMD EPYC).", "r²SCAN+rVV10 search for saddles and their ends in our DFT code, with the learned potential PET-MAD choosing the steps (146 atoms): 15,287 s on 16 vCPUs (AMD EPYC).", "search for the lowest product with the learned potential PET-MAD and D3(BJ) (146 atoms): 630 s on 16 vCPUs (AMD EPYC).", "rev-vdW-DF2 single point in our DFT code, with a search for lower electronic states, 2 runs (140 to 146 atoms): 53 to 210 s each on 16 vCPUs (AMD EPYC, Intel Xeon).", "RPBE single point in our DFT code, with a search for lower electronic states, 2 runs (140 to 146 atoms): 35 to 60 s each on 16 vCPUs (AMD EPYC).", "HSE06-D3(BJ) single point in our DFT code, with a search for lower electronic states, 2 runs (140 to 146 atoms): 16 to 21 s each on one H200.", "rev-vdW-DF2 single point of a molecule in our DFT code, with a search for lower electronic states (6 atoms): 36 s on 8 vCPUs (AMD EPYC).", "RPBE single point of a molecule in our DFT code, with a search for lower electronic states (6 atoms): 20 s on 8 vCPUs (AMD EPYC).", "HSE06-D3(BJ) single point of a molecule in our DFT code, with a search for lower electronic states (6 atoms): 11 s on one H200.", "ωB97M-V single point of a molecule in our DFT code, with a search for lower electronic states (6 atoms): 16 s on one H200.", "ωB97M-V single point in our DFT code, with a search for lower electronic states (140 atoms): 21 s on one H200.", "rev-vdW-DF2 single points on 3 structures in our DFT code, with a search for lower electronic states (146 atoms): 278 s on 16 vCPUs (AMD EPYC).", "RPBE single points on 3 structures in our DFT code, with a search for lower electronic states (146 atoms): 216 s on 16 vCPUs (AMD EPYC).", "HSE06-D3(BJ) single points on 3 structures in our DFT code, with a search for lower electronic states (146 atoms): 44 s on one H200.", "ωB97M-V single points on 3 structures in our DFT code, with a search for lower electronic states (146 atoms): 93 s on one H200.", "r²SCAN+rVV10 force constants by finite differences in our DFT code (6 atoms): 419 s on 8 vCPUs (AMD EPYC).", "r²SCAN+rVV10 force constants by finite differences in our DFT code, 4 runs (140 to 146 atoms): 408 to 1,713 s each on 16 vCPUs (AMD EPYC)."]}